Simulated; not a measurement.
{"step": "Si–H + H in a bond of the channel → bare Si + H₂, in a cell of charge +1", "site": "a dangling bond on Si, backed by two Si and one Ge (a centre of the Pb family)", "place": "0.9 Å into the Si₀.₅Ge₀.₅ from interface 1, strained Si₀.₅Ge₀.₅(001) under SiO₂", "stack": "SiO₂ on strained Si₀.₅Ge₀.₅(001)", "series": ["H that takes the H off one passivated site (at H106, a dangling bond on Si, backed by two Si and one Ge (a centre of the Pb family)) in a stack of SiO₂ on strained Si₀.₅Ge₀.₅(001), by that H", "the step X–H + H in a bond of the channel → bare X + H₂, in a cell of charge +1 (X is the site's own atom), at the dangling bonds in a stack of SiO₂ on strained Si₀.₅Ge₀.₅(001)", "X–H + H in a bond of the channel → bare X + H₂, in a cell of charge +1 (X is the site's own atom), at the dangling bond that H106 leaves in a stack of SiO₂ on Si(001) (model 3), and in stacks of the same bonding, by the channel's share of Ge"], "model": "The clean cell has 208 atoms and is 10.9 × 10.9 Å in the plane. It repeats 18 Å of Si₀.₅Ge₀.₅ and 12 Å of amorphous SiO₂, with no vacuum. In the plane the Si₀.₅Ge₀.₅ has r²SCAN's lattice constant of Si (a = 5.444 Å). The alloy is ordered, but its atoms that bond to the film's anions are all Si, and so are those that bear H. Its band edges are those of a 16-atom cell, which in r²SCAN lay within 0.06 eV (about 10% of the gap) of the mean of six random 64-atom ones. The film is one small, fully bonded network of about 2.2 g/cm³, which stands in for the glass. The channel's atoms with one, two and three bonds to O number 2, 5 and 2 at interface 1, and 2, 5 and 0 at interface 2. The cell has the bonds of a model of SiO₂ on Si(001). That is one of 48 networks that were annealed by switching bonds under a model of springs, with six H atoms on chosen sorts of site. The learned potential PET-MAD relaxed the lowest, and r²SCAN chose among eight for a low energy, a clean gap, a small field in the channel and a usual density. The cell was aged until 47 anneals and pushes with PET-MAD proposed nothing that r²SCAN put 0.01 eV lower. r²SCAN then relaxed its atoms and its period. A real interface has many local structures, and this is only one. The disorder of so small a cell leaves a built-in field of about 0.5 V/nm in the film, in HSE06, which shifts its levels with depth.", "method": "Plane-wave PAW DFT in our DFT code, with waves that fade out about a cutoff of 510 eV and end at 561, the one k-point (¼, ¼, ¼) and 0.01 eV of Gaussian smearing. A model of springs sketched routes for this step, with its possible partners and the sides from which they meet. A learned potential followed those, and proposed 4 routes. The meta-GGA r²SCAN took a single point at each one's top, and relaxed the ends of each, with all atoms free in a fixed lattice. It ran a climbing-image nudged elastic band of five inner images on 3 of them, and the one with about the lowest top is given, with a preference for the named bonds and for low ends. The screened hybrid HSE06 then relaxed that route's ends and band again. The values in the double range-separated hybrid HISS are single points on HSE06's structures. A charge's periodic images are removed by this study's own solution of Komsa and Pasquarello's model for layered dielectrics. A band edge is the bulk's in the same functional, lined up by the potential in its layer. Every functional's start, top and end were solved with a search for lower electronic states. This is one step at one site of one model, and another mechanism can be lower. The energies have no vibrations, tunnelling or temperature.", "known_errors": "Against 10 measured activation energies of H₂'s reaction with dangling bonds and of the H's loss, with zero-point terms, HSE06 was 0.35 eV off on average (16% of their size). That missed our marks, but beat predicting no change between like cases. The others' mean misses were: HISS 0.36 eV (17%), r²SCAN 0.39 eV (18%). At the Si and Ge of a channel, its barriers counted from H₂ in the gas were on average 0.33 eV too low (21%), and its energies to free an H atom 0.48 eV too high (18%). Some of the measured barriers count from H₂ dissolved in the oxide, which could move that first error by 0.1 eV (6%) either way. Those are all in Si, SiGe, SiC or SiO₂, and no other material's, passivant's or step's energy was checked. This stack's HSE06 barrier for electrons from Si₀.₅Ge₀.₅ into amorphous SiO₂, as a mean over its interfaces, is 0.70 eV (23%) under one laboratory's measurement. In 162 cases drawn at random, a wider search from another seed found a top over 0.1 eV lower in r²SCAN for 11, by up to 1.05 eV (65% of its barrier). In 124 cases, VASP's r²SCAN barrier on the same structures differed by 0.01 eV on average (0.9%). A site alone was relaxed once from the clean stack's structure, with no search for lower forms. ", "notes": ["In r²SCAN the end has a hole in the stack's own bands, or on atoms further from the site. Its energy then may depend on this thin cell, so no barrier or reaction energy uses it."], "conventions": "The reaction energy is the end's less the start's. Each is this route's own local minimum, with the reactants or the products side by side, and their lowest form can lie well under it. Atoms keep their numbers in the clean stack, but for added ones and the site's own H, which follow those, and z runs across the layers. Each near atom is given in one periodic image, so a bond may cross the cell's edge. An IAO charge is an atom's charge in our DFT code's intrinsic atomic orbitals. This thin cell's gap is wider than the bulk's, so it can hold a carrier on atoms that it would leave in a thick layer.", "bonds_in_HSE06": {"broken": ["Ge82–H210", "Si90–H210", "Si100–H209"], "formed": ["Ge82–Si90", "H209–H210"]}, "barrier_eV": {"HSE06": 1.34, "HISS": 1.59, "r²SCAN": 1.1}, "reverse_barrier_eV": {"HSE06": 0.75, "HISS": 0.85}, "reaction_energy_eV": {"HSE06": 0.6, "HISS": 0.74}, "eV over the neutral dangling bond alone, H₂ in the gas and a hole at the valence edge of Si₀.₅Ge₀.₅": {"start": {"HSE06": -0.16, "HISS": -0.38, "r²SCAN": 0.07}, "top": {"HSE06": 1.18, "HISS": 1.22, "r²SCAN": 1.16}, "end": {"HSE06": 0.43, "HISS": 0.37}}, "agreement_of_the_functionals": {"spread_of_the_barrier": "0.49 eV, or 37% of HSE06's barrier", "all_give_the_reaction_energy_one_sign": true}, "paths": {"HSE06": {"distance_along_it_angstrom": [0.0, 1.66, 3.15, 4.2, 5.78, 6.17, 7.65], "uncorrected_energy_eV": [0.0, 1.34, 0.74, 0.62, 0.62, 0.6, 0.59], "lengths_angstrom": {"Ge82–Si90": [3.18, 2.64, 2.43, 2.41, 2.41, 2.41, 2.41], "Ge82–H210": [1.78, 2.2, 3.05, 3.82, 4.9, 5.08, 5.75], "Si90–H210": [1.56, 1.96, 3.02, 3.63, 4.22, 4.47, 5.26], "Si100–H209": [1.49, 1.72, 1.99, 2.13, 2.51, 2.68, 2.85], "H209–H210": [3.04, 0.96, 0.77, 0.77, 0.75, 0.75, 0.75]}}, "r²SCAN": {"distance_along_it_angstrom": [0.0, 1.86, 3.35, 4.47, 5.65, 7.19, 8.59], "uncorrected_energy_eV": [0.0, 1.16, 0.67, 0.53, 0.5, 0.47, 0.44], "lengths_angstrom": {"Ge82–Si90": [3.19, 2.6, 2.43, 2.42, 2.42, 2.41, 2.42], "Ge82–H210": [1.78, 2.57, 3.44, 4.18, 4.85, 5.48, 6.06], "Si90–H210": [1.56, 1.85, 2.82, 3.29, 4.04, 4.86, 5.6], "Si100–H209": [1.49, 1.81, 2.4, 2.78, 2.63, 2.68, 3.05], "H209–H210": [3.07, 0.91, 0.75, 0.74, 0.75, 0.75, 0.74]}}}, "hydrogen's_vibrations_in_r²SCAN": {"moving_atoms_with_all_others_held": ["H209", "H210"], "harmonic_modes_per_cm": {"start": [498, 579, 613, 805, 1799, 2141], "top": [233, 549, 844, 1004, 1043, 1731], "end": [138, 203, 246, 374, 438, 4384]}, "note": "The top's unstable mode needs atoms that are held here, so it isn't among these, and the top's zero-point term keeps a mode too many.", "zero_point_energy_to_add_eV": {"barrier": {"H": -0.064, "D": -0.045}, "reverse_barrier": {"H": -0.023, "D": -0.017}, "reaction_energy": {"H": -0.04, "D": -0.029}}}, "rates": {"about": "Estimates as (kT/h) exp(−barrier/kT), with any zero-point term above, and with no entropy or tunnelling. They are for atoms that already lie as at that end, so the supply of a reactant isn't in them. A barrier under 0.15 eV has none, nor has a path with no top between its ends, or an end that is held or that lies over a dip. The isotope ratio is from the harmonic partition functions of the modes above. An error of 0.1 eV is a factor of 18 at 125 °C, and of 6 at 400 °C.", "forward at 125 °C": {"log10_per_second": {"HSE06": -3.2, "HISS": -6.4, "r²SCAN": -0.2}, "spread_in_decades": 6.2, "rate_over_that_with_D_for_every_moving_H": 1.6}, "forward at 400 °C": {"log10_per_second": {"HSE06": 3.6, "HISS": 1.7, "r²SCAN": 5.4}, "spread_in_decades": 3.7, "rate_over_that_with_D_for_every_moving_H": 1.3}, "reverse at 125 °C": {"log10_per_second": {"HSE06": 3.7, "HISS": 2.5}, "spread_in_decades": 1.2, "rate_over_that_with_D_for_every_moving_H": 2.1}, "reverse at 400 °C": {"log10_per_second": {"HSE06": 7.7, "HISS": 7.0}, "spread_in_decades": 0.7, "rate_over_that_with_D_for_every_moving_H": 1.7}}, "electrons_in_HSE06": {"gap of Si₀.₅Ge₀.₅, eV": 0.74, "start": {"iao_charges": {"H209": -0.06, "H210": -0.13, "Si100": 0.06, "Ge82": 0.19, "Si90": 0.66}, "localised orbitals over the valence edge of Si₀.₅Ge₀.₅": [{"eV": 0.65, "spin": "both", "filling": 0.0, "largest_shares": {"Ge82": 0.22, "H210": 0.1, "Si90": 0.08, "Si74": 0.04}}]}, "top": {"iao_charges": {"H209": -0.03, "H210": 0.06, "Si100": 0.1, "Ge82": 0.02, "Si90": 0.5}, "localised orbitals over the valence edge of Si₀.₅Ge₀.₅": [{"eV": 0.19, "spin": "both", "filling": 0.0, "largest_shares": {"Si100": 0.15, "Ge82": 0.11, "H210": 0.1, "H209": 0.07}}]}, "end": {"iao_charges": {"H209": -0.03, "H210": 0.03, "Si100": 0.15, "Ge82": -0.05, "Si90": 0.5}, "localised orbitals over the valence edge of Si₀.₅Ge₀.₅": [{"eV": 0.01, "spin": "both", "filling": 0.0, "largest_shares": {"Si100": 0.4}}]}}, "ends_in_HSE06": {"start": [{"atom": "H209", "bonds_angstrom": {"Si100": 1.488}}, {"atom": "H210", "bonds_angstrom": {"Si90": 1.56, "Ge82": 1.783}, "bond_angles_degrees": [144.3]}, {"atom": "Si100", "bonds_angstrom": {"H209": 1.488, "Si105": 2.309, "Si92": 2.315, "Ge93": 2.393}, "bond_angles_degrees": [98.1, 107.0, 111.5, 111.5, 112.1, 115.7]}, {"atom": "Ge82", "bonds_angstrom": {"H210": 1.783, "Si74": 2.401, "Ge93": 2.412, "Ge77": 2.42}, "bond_angles_degrees": [86.0, 108.3, 109.1, 114.4, 117.0, 117.6]}, {"atom": "Si90", "bonds_angstrom": {"H210": 1.56, "O108": 1.651, "Si98": 2.302, "Si81": 2.366}, "bond_angles_degrees": [91.6, 107.4, 108.4, 114.2, 115.1, 119.4]}], "end": [{"atom": "H209", "bonds_angstrom": {"H210": 0.747}}, {"atom": "H210", "bonds_angstrom": {"H209": 0.747}}, {"atom": "Si100", "bonds_angstrom": {"Si92": 2.274, "Si105": 2.285, "Ge93": 2.341}, "bond_angles_degrees": [105.9, 122.9, 123.3]}, {"atom": "Ge82", "bonds_angstrom": {"Si90": 2.414, "Si74": 2.42, "Ge93": 2.437, "Ge77": 2.449}, "bond_angles_degrees": [104.1, 105.9, 106.2, 109.6, 110.0, 119.9]}, {"atom": "Si90", "bonds_angstrom": {"O108": 1.684, "Si98": 2.309, "Si81": 2.38, "Ge82": 2.414}, "bond_angles_degrees": [86.1, 101.0, 109.0, 115.2, 120.1, 125.3]}]}, "near_atoms_in_HSE06_angstrom": {"start": {"H210": [0.19, 0.87, -0.82], "H209": [-0.3, -1.3, 1.26], "Si90": [-0.52, 2.16, -0.31], "Ge82": [1.04, 0.12, -2.19], "O107": [-2.31, -0.05, -0.11], "O108": [-1.27, 1.8, 1.11], "Si100": [0.6, -2.31, 0.63], "Ge93": [2.3, -1.1, -0.54], "Si97": [-2.71, 1.03, 1.05], "Si74": [-0.57, -1.1, -3.5], "Si89": [-3.31, -1.14, -0.83], "Si98": [0.88, 3.67, 0.72], "Si92": [-0.58, -3.73, -0.76], "O203": [1.64, 3.02, 1.98], "O197": [-3.16, 0.19, 2.34], "Si81": [-1.8, 3.05, -2.1], "Si105": [1.95, -3.34, 2.2], "Ge77": [2.22, 1.84, -3.42], "O174": [2.53, -2.03, 3.02], "O208": [-0.29, 4.71, 1.23], "O172": [1.24, -0.24, 4.6], "Si87": [3.58, -2.42, -2.08], "Si135": [2.25, -1.49, 4.53], "Ge91": [-3.12, 4.37, -0.64], "O192": [-2.69, -1.1, 4.54], "O200": [1.37, -4.37, 3.33], "Si99": [-1.56, -5.29, 0.68], "O190": [-2.3, -4.66, 1.97], "Ge69": [3.55, 0.36, -4.88], "O206": [1.55, -2.71, 5.35], "O204": [-3.22, -3.74, 4.22]}, "top, those over 0.1 Å from the start": {"H210": [0.0, 0.0, 0.0], "H209": [-0.05, -0.75, 0.6], "Si90": [-0.4, 1.88, -0.35], "Ge82": [0.89, 0.27, -1.99], "Si100": [0.75, -2.27, 0.47], "Ge93": [2.42, -1.06, -0.66], "Si98": [0.86, 3.55, 0.68], "Si81": [-1.72, 2.95, -2.08], "O208": [-0.3, 4.61, 1.19], "Si87": [3.65, -2.45, -2.14], "O200": [1.28, -4.29, 3.31]}, "end, those over 0.1 Å from the start": {"H210": [-0.73, -1.74, 3.19], "H209": [-0.72, -2.35, 2.76], "Si90": [-0.37, 1.97, -0.52], "Ge82": [0.76, 0.38, -1.94], "O107": [-2.26, -0.23, -0.08], "O108": [-1.08, 1.62, 0.97], "Si100": [0.85, -2.55, 0.39], "Ge93": [2.28, -0.98, -0.6], "Si97": [-2.56, 0.95, 1.0], "Si74": [-0.52, -1.02, -3.43], "Si98": [0.84, 3.57, 0.63], "O203": [1.64, 2.95, 1.89], "O197": [-3.06, 0.22, 2.35], "O208": [-0.32, 4.61, 1.18]}}, "other_routes_in_r²SCAN": ["Its top lies 0.09 eV over the given one's.", "Its top lies 0.15 eV over the given one's."], "run_times": ["r²SCAN relaxation in our DFT code (208 atoms): 57 s on 16 vCPUs (AMD EPYC).", "r²SCAN single point with a search for lower states in our DFT code, 5 runs (207 to 209 atoms): 113 to 789 s each on 16 vCPUs (AMD EPYC, AMD EPYC 9755, Intel Xeon, Intel Xeon 6975P-C).", "sketches of the reaction's routes from a model of springs: 2 s on 2 vCPUs (AMD EPYC).", "searches for saddles and their ends with a learned potential, and not DFT (209 atoms): 61 s on one shared H100.", "r²SCAN single point in our DFT code, 4 runs (209 atoms): 33 to 46 s each on 16 vCPUs (AMD EPYC, Intel Xeon).", "r²SCAN relaxation of a reaction's end in our DFT code, 9 runs (207 to 209 atoms): 62 to 171 s each on 16 vCPUs (AMD EPYC).", "r²SCAN elastic band in our DFT code, 3 runs (209 atoms): 1,269 to 2,600 s each on 16 vCPUs (Intel Xeon).", "HSE06 relaxation in our DFT code (208 atoms): 292 s on 16 vCPUs (AMD EPYC).", "HSE06 single point with a search for lower states in our DFT code, 2 runs (207 to 208 atoms): 30 to 31 s each on one H200.", "HSE06 relaxation of a reaction's end in our DFT code, 2 runs (209 atoms): 648 to 983 s each on 16 vCPUs (AMD EPYC 9755).", "HSE06 elastic band in our DFT code (209 atoms): 3,131 s on 32 vCPUs (AMD EPYC).", "HSE06 single point with a search for lower states in our DFT code, 3 runs (209 atoms): 1,208 to 1,797 s each on 32 vCPUs (Intel Xeon).", "HSE06 relaxation of a reaction's end in our DFT code (207 atoms): 18 s on one H200.", "HISS single point with a search for lower states in our DFT code, 3 runs (209 atoms): 518 to 918 s each on 32 vCPUs (AMD EPYC, Intel Xeon).", "HISS single point with a search for lower states in our DFT code (208 atoms): 64 s on one H100.", "HISS single point with a search for lower states in our DFT code (207 atoms): 57 s on one H200.", "r²SCAN displacements of hydrogen in our DFT code, 3 runs (209 atoms): 243 to 853 s each on 16 vCPUs (AMD EPYC 9R45, Intel Xeon, Intel Xeon 6975P-C)."]}